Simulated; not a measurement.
{"formula": "Mg3HgSe4", "space_group": "Pmn2_1", "property": "surface energy and band edges", "of": {"face": "(1 1 0)", "termination": "HgSe, with MgSe at 0.47 Å beneath it as cut"}, "method": {"name": "r²SCAN+rVV10 on a slab, with HSE06 for the band edges that are marked so", "program": "dft", "known_error": "In our tests on ten faces, ionisation energies were on average 0.4 eV off in HSE06 and 0.8 in r²SCAN, and up to 1.1 and 1.7 too low (MgO), and seven faces' affinities 0.3 and 0.4 eV off on average, and up to 0.9 and 1.2; the surface energy is untested."}, "notes": ["The cut breaks 5.2 Mg–Se (2.56 Å) and 2.6 Hg–Se (2.67 Å) bonds per nm², for the two new faces together.", "The slab is bare and stoichiometric. A learned potential (PET-OMat) chose its cut and starting positions, from which r²SCAN+rVV10 relaxed it, with its middle held. A reconstruction may have been missed.", "The values leave out spin–orbit coupling.", "The remaining notes are on the crystal's structure and ground state.", "The gap in r²SCAN+rVV10 is typically 20 to 30% too narrow, by our tests."], "structure": {"cell": {"a": 8.466, "b": 7.33, "c": 6.896}, "sites": [["Mg", "2a", 0, 0.1674, 0], ["Mg", "4b", 0.2496, 0.3337, 0.4996], ["Hg", "2a", 0, 0.833, 0.5028], ["Se", "2a", 0, 0.1767, 0.372], ["Se", "2a", 0, 0.8342, 0.8905], ["Se", "4b", 0.2425, 0.3378, 0.8718]], "relaxed_in": "r²SCAN+rVV10", "starting_structure": "a calculated one from the Alexandria database", "slab": {"atoms": 48, "thickness_A": 16.6, "surface_cell": {"a": 6.9, "b": 11.2, "gamma": 90.0}}}, "values": {"surface_energy_J_per_m2": 0.49, "ionisation_energy_eV": 6.37, "electron_affinity_eV": 4.27, "ionisation_energy_hse06_eV": 6.65, "electron_affinity_hse06_eV": 4.08, "gap_at_face_eV": 2.1, "tensile_surface_stress_averaged_over_directions_N_per_m": 0.0, "outer_atoms_move_out_from_slab_middle_A": {"Se": 0.11, "Hg": -0.54}}, "ground_state": {"method": "r²SCAN+rVV10", "program": "dft", "energy_above_hull_meV_per_atom": 30, "magnetic_order": "none"}, "notes_on_the_results": {"notes": ["Another cut of this face gives 0.58 J/m²."]}, "run_times": {"this_property": ["The learned potential PET-OMat, first guess at the structure, which DFT may not use (16 atoms): 7 s on 4 vCPUs (AMD EPYC).", "The learned potential PET-OMat, screening and relaxations of candidate slabs, 3 runs (at most 128 atoms): from 41 s (1 face) to 6.3 min (13 faces) on 16 vCPUs (Intel Xeon), summing to 8.1 min.", "r²SCAN+rVV10 relaxation in a fixed cell, 8 runs (cell with vacuum): from 25 s (32 atoms, 6 k-points, 4 steps) to 59 s (48 atoms, 6 k-points, 7 steps) on 16 vCPUs (AMD EPYC), summing to 5.5 min.", "r²SCAN+rVV10 single point, 10 runs (cell with vacuum): from 7 s (32 atoms, 4 k-points) to 34 s (48 atoms, 9 k-points) on 16 vCPUs (AMD EPYC), summing to 3.8 min.", "r²SCAN+rVV10 single point, 6 runs: from 19 s (16 atoms, 36 k-points) to 64 s (32 atoms, 4 k-points, cell with vacuum) on 4 vCPUs (AMD EPYC), summing to 4.0 min.", "r²SCAN+rVV10 single point with band energies, 4 runs (48 atoms, cell with vacuum): from 57 s (6 k-points, bands at 14 k-points) to 74 s (9 k-points, bands at 20 k-points) on 16 vCPUs (AMD EPYC), summing to 4.3 min.", "r²SCAN+rVV10 single point with band energies, 2 runs (16 atoms, bands at 1 k-point): 19 s (3×3×3 k-mesh) and 25 s (36 k-points) on 4 vCPUs (AMD EPYC).", "HSE06 single point with band energies (16 atoms, 36 k-points, bands at 1 k-point): 59 s on 16 vCPUs (AMD EPYC).", "HSE06 single point, 4 runs (32 atoms, 4 k-points, cell with vacuum): 48 to 75 s each on 16 vCPUs (AMD EPYC), summing to 4.3 min.", "Together these used 7.5 vCPU-hours.", "These runs were for 4 cuts of its faces together."]}}